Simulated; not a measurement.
{"formula": "YSc5In4", "space_group": "P4/mmm", "property": "magnetic moments under pressure", "method": {"name": "r²SCAN, from cells of slightly less and more volume with the shape and atoms relaxed, at 0 K", "program": "dft", "known_error": "In our tests of r²SCAN on three strongly magnetic metals, the net moment's fall with pressure was within 12% of the measured one in two of them, but three times too small in YFe₂, and in 29 crystals whose d ln m/d ln V was 1 or more, another meta-GGA found no magnetic order in half, and typically differed by a factor of two in the rest."}, "notes": ["The remaining notes are on the crystal's structure and ground state.", "r²SCAN can give a metal moments that are too large, or that the real one lacks, and can choose the wrong order."], "caution": "The crystal's structure or ground state is in some doubt; see the notes after the results.", "structure": {"cell": {"a": 3.314, "c": 21.537}, "sites": [["Y", "1a", 0, 0, 0], ["Sc", "1d", 0.5, 0.5, 0.5], ["Sc", "2h", 0.5, 0.5, 0.1166], ["Sc", "2h", 0.5, 0.5, 0.3076], ["In", "2g", 0, 0, 0.2119], ["In", "2g", 0, 0, 0.4037]], "relaxed_in": "r²SCAN", "starting_structure": "a calculated one from the Alexandria database"}, "values": {"log_moment_slope_with_log_volume": 0.25, "hydrostatic_bulk_modulus_GPa": 64.6}, "ground_state": {"method": "r²SCAN", "program": "dft", "energy_above_hull_meV_per_atom": 107, "magnetic_order": "antiferromagnetic", "kind_of_order_is_decided_in_this_method": false}, "notes_on_the_results": {"notes": ["With 2% less and more volume (steps of 0.02 in ln V), and the shape and atoms relaxed, in the same magnetic order, the pressure changes by +1.34 and −1.24 GPa, which is a bulk modulus of 64.6 GPa. Each 1% of volume changes a by 0.33% and c by 0.34%.", "The integral of the spin density's size, which is 0.34 μB per atom, changes by −0.45% when squeezed and by +0.55% when stretched, so d ln m/d ln V is 0.25.", "The remaining notes are on the crystal's structure and ground state.", "The magnetic order is undecided, since the lowest states are too close to rank with confidence."]}, "run_times": {"this_property": ["r²SCAN relaxation in a fixed cell, 5 runs (20 atoms, 242 k-points, spin-polarised): from 54 s (1 step) to 1.8 min (3 steps) on 16 vCPUs, summing to 6.9 min."]}}